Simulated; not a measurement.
{"formula": "Ca2SnO4", "space_group": "Pbam", "property": "point defect", "of": {"defect": "La on Ca's site"}, "method": {"name": "HSE06 supercell at one k-point, with the atoms relaxed from where r²SCAN left them after a search in PBEsol, and corrected for its size, with r²SCAN's changes of energy in a larger supercell of 224 atoms", "program": "VASP 6.6.1, with our DFT code for the band gap and the permittivities, and pydefect 0.10.1 for the correction", "known_error": "Twenty donors' levels were 0.13 eV from measured ones on average, but the eight deeper than 0.1 eV were 0.3 off and the worst 1.2; those tests had no larger supercell and no relaxation in the hybrid."}, "notes": ["Charges from +1 to −1 were calculated, in a supercell of 84 atoms whose images lie 11.3 Å apart. There, at one mean-value k-point, away from Γ, VASP relaxed 15 defect structures with PBEsol, and then, with r²SCAN, the best at each charge that the defect held. A relaxation stops, often at its first step in the second functional, once it is predicted to gain under 4 meV more in the first or 8 meV in the second, and that gain is counted. One that runs out of steps may have up to 50 meV left. The size correction (after Kumagai and Oba) uses a static permittivity of 10.6 to 12.8 by axis.", "Only the nearest neighbours are listed, so longer bonds may be left out.", "The remaining notes are on the crystal's structure and ground state.", "The gap in r²SCAN is typically 20 to 30% too narrow, by our tests."], "caution": "Some of these results are doubtful; see the notes after them.", "values": {"host_band_gap_eV": 4.54, "stable_charges": [1, 0], "transition_levels": [{"charges": "+1/0", "above_valence_band_eV": 4.5, "below_conduction_band_eV": 0.04, "kind": "shallow donor"}]}, "structure": {"cell": {"a": 5.743, "b": 9.717, "c": 3.266}, "sites": [["Ca", "4g", 0.0702, 0.3184, 0], ["Sn", "2b", 0, 0, 0.5], ["O", "4g", 0.2274, 0.0483, 0], ["O", "4h", 0.1357, 0.8073, 0.5]], "relaxed_in": "r²SCAN", "starting_structure": "a measured one from the Crystallography Open Database"}, "ground_state": {"method": "r²SCAN", "program": "our DFT code", "energy_above_hull_meV_per_atom": 0, "magnetic_order": "none"}, "notes_on_the_results": {"notes": ["VASP then relaxed the perfect cell and three of the defect's structures in HSE06, on the same lattice. The perfect cell's atoms moved by up to 0.01 Å, which gained 0.03 eV, and the defect's structures were given the same moves beforehand. The valence-band top is the perfect cell's highest level, moved by r²SCAN's step from its k-point to the true top. The gap of 4.54 eV is HSE06's by our DFT code on r²SCAN's structure, plus the 0.04 eV by which relaxing widened it at the cell's k-point. These values leave out spin–orbit coupling, which hardly changes the ground state's gap.", "With r²SCAN, VASP also relaxed the states that are stable or nearly so in a larger supercell, of 224 atoms whose images lie 15.0 Å apart, and corrected them likewise. That changed their energies by −0.01 eV at +1 and −0.01 eV at −1. HSE06 wasn't run in that cell, and its energies at those charges are given the same changes.", "As the Fermi level rises through the gap, the defect's charge goes from +1 to 0. (+1/0) is shallow: no deeper state of its electron was found, and a hydrogen-like model with a calculated band mass of 0.39 free-electron masses binds it by roughly 0.039 eV. No negative state was found to be stable in the gap (though the crossing (+1/−1) lies only 0.15 eV inside the conduction band).", "Counting from the valence-band top, the study from r²SCAN's energies, in HSE06's gap of 4.50 eV on r²SCAN's structure, has (+1/0) shallow, about 0.039 eV from the conduction-band bottom by a hydrogen-like model.", "At a charge of +1, it has 7 O at 2.36 to 2.76 Å, where Ca had 7 O at 2.35 to 2.78 Å.", "At a charge of −1 it can rearrange, but the best such structure that was found misses being stable by 0.35 eV where it comes nearest: it has 7 O at 2.32 to 2.86 Å, where Ca had 7 O at 2.35 to 2.78 Å, and one O atom has moved 1.2 Å off its site.", "In HSE06 some of the charge is in a band at a charge of 0, so that state is left out.", "The defect's own relaxation in HSE06 gained 0.00 eV at +1 and 0.01 eV at −1.", "Where La has a partly filled d or f shell, its levels are less sure, since its starting structures and spins are r²SCAN's, and a hybrid too can misplace such a shell. At a charge of −1 the extra electrons spread widely from each of the search's usual starting structures that settled in PBEsol, whose conduction band lies too low. So four distorted starting structures were relaxed again at a k-point where that band lies 0.92 eV higher. The lowest structure that kept those electrons localised was relaxed in r²SCAN at the usual k-point, and kept them there too.", "These further numbers aren't settled. A state at a charge of 0 isn't counted, since some of the charge is in a band. If it is counted, then by HSE06's own states, at +1, 0 and −1, (+1/0) lies 0.20 eV inside the conduction band. The energy of so spread an electron depends on the cell. At its one k-point, the perfect crystal's lowest empty level lies 0.54 eV above the conduction-band bottom, and the electron gains up to 0.12 eV by exchange with itself.", "A shallow level's depth isn't the hybrid's own, since the model takes its mass and permittivity from the study in r²SCAN. HSE06 often makes so wide a gap too narrow, by a few tenths of an eV or, in the widest, by over 2 eV, so levels may lie further from one edge or both than is given, and one just inside the true gap may be missed."]}, "run_times": {"this_property": ["Our DFT code, r²SCAN single point (14 atoms, 60 k-points): 6 s on 4 vCPUs (Intel Xeon 6975P-C).", "Our DFT code, HSE06 single point with band energies (14 atoms, 30 k-points, bands at 7 k-points): 50 s on 16 vCPUs (AMD EPYC).", "Our DFT code, r²SCAN single point with band energies (14 atoms, 135 k-points, bands at 4 k-points): 12 s on 4 vCPUs (AMD EPYC).", "Our DFT code, r²SCAN DFPT Γ-point phonons, permittivity and Born charges with their ground state (14 atoms, 60 k-points, further k-points of its own for the field's response): 73 s on 4 vCPUs (Intel Xeon).", "pydefect, finite-size charge corrections, 19 runs: 2 to 3 s each on 4 vCPUs, summing to 40 s.", "Its runs, timed or not, include those on the perfect crystal, and the semilocal search for the defect's structures."]}}